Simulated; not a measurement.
{"formula": "Li3ScSe3", "space_group": "R-3", "property": "band gap", "method": {"name": "HSE06, without phonons or spin–orbit coupling, but for the values that name the coupling", "program": "dft", "known_error": "In our tests on 150 semiconductors to which it gave 1 to 4 eV, HSE06 missed the measured gap by 0.3 eV on average, and was up to about 1 eV too narrow in ionic ones."}, "notes": ["HSE06's band edges were sought on its k-mesh, at points where the ground state's bands lie at or near their edges, and where its own levels pointed to a narrower gap. So a place that symmetry doesn't fix is usually taken from those bands, and is only rough.", "In our tests on 16 gaps under 4 eV, HSE06 with the coupling was 0.2 eV narrower than measured on average, and it can be 1 eV narrower in an ionic crystal.", "Coordinates of k are in the reciprocal axes of the conventional cell."], "structure": {"cell": {"a": 7.133, "c": 19.421}, "sites": [["Li", "18f", 0.0099, 0.3011, 0.119], ["Sc", "6c", 0, 0, 0.3338], ["Se", "18f", 0.0053, 0.3701, 0.9205]], "relaxed_in": "r²SCAN", "starting_structure": "a calculated one from the Alexandria database"}, "values": {"band_gap_eV": 2.86, "gap_type": "indirect", "valence_top_at": "Γ", "conduction_bottom_at": "zone-boundary point k = (0.5, 0, 0.5)", "least_direct_gap_eV": 3.24, "least_direct_gap_at": "near k = (0.12, 0.12, 0.03)", "band_gap_with_spin_orbit_eV": 2.79}, "ground_state": {"method": "r²SCAN", "program": "dft", "energy_above_hull_meV_per_atom": 51, "band_gap_eV": 2.23, "magnetic_order": "none"}, "notes_on_the_results": {"notes": ["The gap with spin–orbit coupling is HSE06's, less the 0.07 eV that the coupling takes from the gap in r²SCAN on this structure."]}, "run_times": {"this_property": ["HSE06 single point with band energies (14 atoms, 50 k-points, bands at 3 k-points): 30 s on 16 vCPUs (Intel Xeon).", "r²SCAN+SOC single point with band energies (14 atoms, 50 k-points, with a search for the band edges over many further k-points): 13 s on 16 vCPUs (Intel Xeon).", "Together these used 11 vCPU-minutes.", "Of these, the runs added for a study of the band edges with spin–orbit coupling (methods run: r²SCAN+SOC) used 3.5 vCPU-minutes.", "A calculation may also rest on runs that weren't added for it."]}}